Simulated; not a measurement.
{"formula": "SrRhN", "space_group": "P4_2/mmc", "property": "relaxed structure and formation energy", "method": {"name": "r²SCAN", "program": "dft", "known_error": "On compounds other than oxides and halides in our tests, it missed measured formation enthalpies by 0.06 eV per atom and volumes by 1.6% on average. Its competing phases and elements may have used any of our builds. Put on one zero, their energies agreed within 0.13 meV per atom in nine of ten, but about one magnetic run in fifty ended in another state."}, "notes": ["A learned potential took the relaxation's first steps, and DFT finished it. No distortion of lower symmetry was looked for, except any that an order of spins or orbitals brings, so the crystal may be unstable against one.", "The hull is built from a list of measured and predicted phases of these elements, in the same method. Most of those were relaxed by a learned potential and then loosely by DFT, which in a few left the potential's cell as it was.", "In our tests the cohesive energies of 22 transition metals missed by 0.4 eV per atom on average, and a compound carries its elements' errors in proportion.", "The states at the Fermi level are averaged over about 0.1 eV.", "The formation energy is relative to fcc Sr (ferromagnetic in r²SCAN, unlike the real metal; the moments lower that metal by about 8 meV per Sr atom), fcc Rh and N₂ molecules.", "Our list of phases has no other structure of this formula, so none was compared."], "structure": {"cell": {"a": 3.765, "c": 7.783}, "sites": [["Sr", "2e", 0, 0, 0.25], ["Rh", "2b", 0.5, 0.5, 0], ["N", "2c", 0, 0.5, 0]], "relaxed_in": "r²SCAN", "before_relaxation": {"source": "a calculated one from the Open Quantum Materials Database", "space_group": "P4_2/mmc", "cell": {"a": 3.796, "c": 7.769}, "sites": [["Sr", "2e", 0, 0, 0.25], ["Rh", "2b", 0.5, 0.5, 0], ["N", "2c", 0, 0.5, 0]]}}, "values": {"formation_energy_eV_per_atom": -0.658, "energy_above_hull_meV_per_atom": 0, "cohesive_energy_eV_per_atom": 4.67, "band_gap_eV": 0.0, "states_at_fermi_level_per_eV_per_atom": 0.36, "unenhanced_sommerfeld_coefficient_mJ_per_K2_per_mol_of_atoms": 0.85, "density_g_per_cm3": 6.16, "volume_Å3_per_atom": 18.39, "magnetic_order": "none", "dimensions_of_bonding": 3, "is_polar": false, "nearest_neighbours_Å": {"Rh–N": 1.88, "Sr–N": 2.71}, "neighbours": {"Sr": "4 N at 2.71 Å and 8 Rh at 3.30 Å", "Rh": "2 N at 1.88 Å (180° apart) and 8 Sr at 3.30 Å", "N": "2 Rh at 1.88 Å (180° apart) and 4 Sr at 2.71 Å [NRh₂Sr₄ octahedron]"}, "shortest_distances_of_other_pairs_Å": {"Sr–Sr": 3.77, "Rh–Rh": 3.77}, "lowest_mixture_of_other_formulas": [{"formula": "Sr3RhN3", "space_group": "P6_3/m", "share_of_atoms": 0.778, "formation_energy_eV_per_atom": -0.611, "structure_is_from": "the Materials Project"}, {"formula": "Rh", "share_of_atoms": 0.222}], "energy_above_that_mixture_meV_per_atom": -183}, "notes_on_the_results": {"notes": ["Through its 4 N, Sr shares edges with 2 Sr, and corners with 8 Sr (Sr–N–Sr 88 to 180°). That count leaves out Rh.", "The relaxed crystal is itself among the listed phases, one from Alexandria.", "No lower state came from starting with parallel spins."]}, "run_times": {"relaxation_and_ground_state": ["The learned potential PET-MAD, first guess at the structure, which DFT may not use (6 atoms): 9 s on 4 vCPUs (AMD EPYC).", "r²SCAN single point, 5 runs (6 atoms): from 6 s (294 k-points, light settings) to 9 s (294 k-points, spin-polarised, light settings) on 4 vCPUs (AMD EPYC), summing to 38 s.", "r²SCAN relaxation (6 atoms, 384 k-points, 5 steps): 12 s on 4 vCPUs (AMD EPYC).", "r²SCAN relaxation (6 atoms, 784 k-points, 4 steps): 10 s on 16 vCPUs (AMD EPYC).", "r²SCAN single point with band energies (6 atoms, 384 k-points, bands at 205 k-points): 10 s on 4 vCPUs (AMD EPYC).", "Together these used 7.3 vCPU-minutes."]}}